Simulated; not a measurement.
{"formula": "ZnO", "space_group": "P3m1", "property": "Seebeck coefficient against doping and temperature", "of": {"carriers": "electrons"}, "method": {"name": "Boltzmann equation at a constant relaxation time, on r²SCAN's bands with spin–orbit coupling", "program": "The DFT code and BoltzTraP2 26.3.1", "known_error": "In our only tests with gaps over 1 eV in r²SCAN, on three oxides and TiCoSb, whose gaps reach 2.2 eV, it fell short of all 14 measured coefficients, typically by a third. Our checks add no k-points between the lines that a note describes, so a value can occasionally be off by several times what they show, above all where many bands cross near an edge, as in a supercell."}, "notes": ["Each mass is that of one parabolic band with as many electrons and the same conductivity or Seebeck coefficient.", "The values without an axis are for grains of all orientations side by side.", "While one sign of carrier conducts, the coefficient depends on how the relaxation time changes with energy, and not on its length. The second set of values has scattering in proportion to the density of states, which in doped crystals missed measurements by more, nearly always falling short, and sometimes had the wrong sign.", "The highest power factor is sought among the dopings of 10¹⁷ to 10²¹ per cm³ that give the coefficient the carriers' own sign, and leave the Fermi level within 0.5 eV of the gap.", "Doping only moves the Fermi level in the static crystal's bands, which is crude at 10²¹ per cm³. Phonon drag and polarons are left out, and whether the crystal can be so doped or so heated isn't calculated.", "The remaining notes are on the crystal's structure and ground state.", "The gap of an oxide of Zn, Cd, In or tetravalent Sn in r²SCAN is often half the real one."], "caution": "Some of these results are doubtful; see the notes after them.", "values": {"net_doping_per_cm3": [1e+18, 1e+19, 1e+20, 1e+21], "seebeck_coefficient_microvolt_per_K": {"300 K": [-282, -113, -31, null], "600 K": [-374, -188, -62, null], "900 K": [-430, -240, -91, null]}, "seebeck_coefficient_with_scattering_by_density_of_states_microvolt_per_K": {"300 K": [-234, -74, -12, null], "600 K": [-319, -137, -27, null], "900 K": [-371, -182, -44, null]}, "seebeck_coefficient_by_axis_microvolt_per_K": {"a": {"300 K": [-282, -113, -31, null], "600 K": [-374, -188, -62, null], "900 K": [-430, -240, -91, null]}, "c": {"300 K": [-282, -112, -31, null], "600 K": [-374, -188, -61, null], "900 K": [-430, -240, -90, null]}}, "conductivity_over_relaxation_time_1e18_per_ohm_m_s": {"300 K": [0.14, 1.3, 10, null], "600 K": [0.13, 1.2, 10, null], "900 K": [0.12, 1.2, 9.8, null]}, "conductivity_over_relaxation_time_by_axis_1e18_per_ohm_m_s": {"a": {"300 K": [0.14, 1.3, 10, null], "600 K": [0.13, 1.2, 10, null], "900 K": [0.12, 1.2, 9.8, null]}, "c": {"300 K": [0.14, 1.3, 10, null], "600 K": [0.13, 1.3, 10, null], "900 K": [0.12, 1.2, 9.9, null]}}, "undoped_seebeck_coefficient_microvolt_per_K": {"600 K": -793, "900 K": -521}, "undoped_seebeck_coefficient_with_scattering_by_density_of_states_microvolt_per_K": {"600 K": -936, "900 K": -611}, "undoped_seebeck_coefficient_by_axis_microvolt_per_K": {"a": {"600 K": -762, "900 K": -498}, "c": {"600 K": -856, "900 K": -569}}, "undoped_conductivity_over_relaxation_time_1e18_per_ohm_m_s": {"600 K": 0.0001, "900 K": 0.0079}, "undoped_conductivity_over_relaxation_time_by_axis_1e18_per_ohm_m_s": {"a": {"600 K": 0.00011, "900 K": 0.008}, "c": {"600 K": 0.0001, "900 K": 0.0077}}, "undoped_carriers_of_each_sign_per_cm3": {"600 K": 730000000000000.0, "900 K": 6e+16}, "fermi_level_above_the_conduction_band_bottom_eV": {"300 K": [-0.01, 0.08, 0.34, null], "600 K": [-0.09, 0.05, 0.33, null], "900 K": [-0.19, 0.0, 0.32, null]}, "conductivity_mass_in_electron_masses": {"300 K": [0.2, 0.21, 0.27, null], "600 K": [0.22, 0.23, 0.28, null], "900 K": [0.23, 0.24, 0.29, null]}, "seebeck_mass_in_electron_masses": {"300 K": [0.19, 0.19, 0.22, null], "600 K": [0.2, 0.2, 0.23, null], "900 K": [0.21, 0.21, 0.23, null]}, "highest_power_factor_over_relaxation_time_1e10_W_per_m_K2_s": {"300 K": 1.7, "600 K": 4.8, "900 K": 8.7}, "doping_at_that_power_factor_per_cm3": {"300 K": 7e+18, "600 K": 2e+19, "900 K": 5e+19}, "seebeck_coefficient_at_that_power_factor_microvolt_per_K": {"300 K": -132, "600 K": -131, "900 K": -132}, "gap_of_these_bands_eV": 1.14}, "structure": {"cell": {"a": 3.225, "c": 13.102}, "sites": [["Zn", "1a", 0, 0, 0], ["Zn", "1a", 0, 0, 0.3995], ["Zn", "1b", "1/3", "2/3", 0.1998], ["Zn", "1b", "1/3", "2/3", 0.5996], ["Zn", "1c", "2/3", "1/3", 0.7998], ["O", "1a", 0, 0, 0.2491], ["O", "1a", 0, 0, 0.8492], ["O", "1b", "1/3", "2/3", 0.0494], ["O", "1b", "1/3", "2/3", 0.4488], ["O", "1c", "2/3", "1/3", 0.649]], "relaxed_in": "r²SCAN", "starting_structure": "a calculated one from the Open Quantum Materials Database"}, "ground_state": {"method": "r²SCAN", "program": "dft", "energy_above_hull_meV_per_atom": 6, "magnetic_order": "none"}, "notes_on_the_results": {"notes": ["The bands have a gap of 1.14 eV, against a gap of 1.16 eV without spin–orbit coupling.", "The sums count the calculated bands' states within 1.2 eV of the band edges, with BoltzTraP2's limit on the Fermi function's argument (fd._FD_XMAX) set to 60. For the second set, our script finds the mean squared velocity at each energy in bins of 0.005 meV, on up to eight randomly shifted k-meshes.", "BoltzTraP2 interpolated the bands from 223 k-points that symmetry leaves distinct, and misses further points near the edges by about 2 meV. The crystal's lattice planes lie up to 13.1 Å apart, so each k-point near a band edge was put on a line of 12 across the zone, at right angles to those planes. As a check, the sums were repeated with lines of half as many, and with a Fourier series that is smoother from one line to the next, each time with other random shifts. That changes the given tables of Seebeck coefficients and conductivities by 3% or less, with a coefficient's size taken as at least 86 μV/K and at most 500.", "The undoped values hang on the gap, and the coefficient above all on the assumption that electrons and holes have the same relaxation time. At 600 and 900 K they hold only for a perfect crystal, since a real one's defects can outnumber so few carriers. At 300 K so few carriers cross the gap that they aren't given.", "A null Seebeck coefficient at one doping is where the Fermi level would lie over 0.5 eV beyond the gap, which wasn't calculated.", "The remaining notes are on the crystal's structure and ground state.", "The crystal lies 6 meV per atom above another structure of this formula, a measured one (COD 2300450) in space group P6_3mc."]}, "run_times": {"this_property": ["r²SCAN+SOC single point with band energies, 3 runs (10 atoms, 98 k-points): from 4 s (bands at 19 k-points) to 17 s (bands at 39 k-points) on 16 vCPUs, summing to 34 s.", "r²SCAN+SOC single point with band energies (10 atoms, 98 k-points, bands at 141 k-points): 92 s on 4 vCPUs (Intel Xeon).", "BoltzTraP2, band interpolation and Boltzmann transport, 3 runs (10 atoms, 28 bands): from 30 s (223 irreducible k-points) to 41 s (154 irreducible k-points) on 4 vCPUs (AMD EPYC), summing to 1.8 min.", "Together these used 23 vCPU-minutes."]}}